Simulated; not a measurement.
{"formula": "ZnSb2O6", "space_group": "P4_2/mnm", "property": "relaxed structure and ground state", "method": {"name": "RPBE", "program": "dft", "in_general": "The crystal is relaxed with density functional theory in a plane-wave PAW code, using RPBE, a GGA functional, with spin. DFT starts from a learned potential's guess (PET-MAD or PET-OMat) where that lies near the starting structure, and from the starting structure too where the guess goes far. A few collinear magnetic orders are tried wherever a moment survives, and the relaxation keeps the starting symmetry unless such an order lowers it. All this is at 0 K, for perfectly ordered crystals, without zero-point energy, spin–orbit coupling, a Hubbard U or long-range dispersion forces."}, "values": {"volume_Å3_per_atom": 12.14, "density_g_per_cm3": 6.15, "formation_energy_eV_per_atom": -1.191, "band_gap_eV": 0.44, "least_direct_gap_eV": 0.44, "magnetic_order": "none"}, "structure": {"cell": {"a": 4.806, "c": 9.465}, "sites": [["Zn", "2a", 0, 0, 0], ["Sb", "4e", 0, 0, 0.3318], ["O", "4f", 0.3128, 0.3128, 0], ["O", "8j", 0.3016, 0.3016, 0.3268]], "relaxed_in": "RPBE", "starting_structure": "a measured one from the Crystallography Open Database", "before_relaxation": {"space_group": "P4_2/mnm", "cell": {"a": 4.664, "c": 9.263}, "sites": [["Zn", "2a", 0, 0, 0], ["Sb", "4e", 0, 0, 0.3322], ["O", "4f", 0.315, 0.315, 0], ["O", "8j", 0.304, 0.304, 0.325]]}}, "measured": ["Measured at an unlisted temperature: a = 4.664 Å and c = 9.263 Å (Ercit et al., The Canadian Mineralogist, 2002; COD 9004697). The relaxed volume is 8.5% larger. In the measured cell, the relaxed fractional coordinates put every atom within 0.03 Å of its measured place."], "notes_on_the_results": {"notes": ["Relaxed ZnSb₂O₆: space group P4_2/mnm, 18 atoms in the primitive cell, 12.14 Å³ per atom, 6.15 g/cm³", "Neighbours: Zn has 6 O (4 at 2.12 and 2 at 2.13 Å) [ZnO₆ octahedron, angles 79 to 101°]. Sb has 6 O (2 at 2.02, 2 at 2.04 and 2 at 2.05 Å) [SbO₆ octahedron, angles 77 to 99°]. O1 has 2 Sb at 2.04 Å and 1 Zn at 2.13 Å. O2 has 2 Sb at 2.02 and 2.05 Å and 1 Zn at 2.12 Å. The shortest Zn–Sb distance is 3.14 Å and Sb–Sb 3.18 Å.", "Formation energy: −1.191 eV per atom, from hcp Zn (space group P6_3/mmc), rhombohedral Sb (space group R-3m) and O₂ molecules.", "Magnetism: no moments survive from a start with parallel spins.", "Band gap (RPBE): 0.44 eV, direct, at Γ."]}, "run_times": {"this_calculation": ["RPBE single point, 3 runs (18 atoms): from 7 s (75 k-points, spin-polarised) to 16 s (256 k-points) on 4 vCPUs, summing to 37 s.", "RPBE relaxation, 2 runs (18 atoms): 14 s (75 k-points, 7 steps) and 14 s (100 k-points, 2 steps) on 4 vCPUs (Intel Xeon).", "RPBE single point with band energies, 2 runs (18 atoms, 100 k-points): 7 s (bands at 3 k-points) and 16 s (bands at 65 k-points) on 4 vCPUs (Intel Xeon).", "Together these used 5.9 vCPU-minutes."]}}